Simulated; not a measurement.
{"material": "I4₁/amd Sn(100) on Immm V₃B₄(110)", "family": "joints between two conductors", "design": {"substrate": "V3B4", "film": "Sn", "fit": 1}, "method": "One abrupt interface between two stoichiometric slabs in vacuum, at 0 K, with the film strained to the substrate. Indices are on the axes of each space group's standard setting. Each crystal was relaxed beforehand in r²SCAN+rVV10 in VASP. The learned potential PET-MAD ranked its faces and endings, and with D3 chose the arrangement, and but for magnetic metals and some other magnets set the film's thinning and inner displacements and each slab's far face, which DFT holds as they are. r²SCAN+rVV10 in our DFT code (PAW, 480 eV, dipole correction) relaxed up to 6 Å on each side of the interface, and the same atoms of each slab alone, for up to three pairs of endings. The values are those of the pair with the highest work of separation less the cost of its two cuts, which is the potential's less what the bare slabs gain in DFT.", "check_against_measurements": {"summary": "The works were compared with published values for 30 pairs. The 6 pairs of solid elements, whose values rest on estimated surface energies, were 0.27 J/m² off (root mean square), but the 24 of a metal on a carbide, nitride or boride, mostly measured as liquid drops and then raised by 28% (the median by which the solid metals' calculated surface energies exceed their liquids' measured surface tensions), were 1.3 J/m² too high on average, and their differences hardly beat predicting none (1.15 against 1.26 J/m²). The work functions of 41 faces, nearly all of elements, were 0.31 eV off, and 0.11 eV too low on average. Works between other compounds, and the distance, are unchecked. About a fifth of the library was added after this comparison: most of its magnets, ordered alloys and semimetals, every crystal of over 24 atoms, and those with Pr, Nd or a noble gas.", "properties": {"work of separation": {"bar": "missed, with an error in a change of 1.18 J/m², against a bar of 0.45 and 1.44 for predicting no change", "least_change_taken_as_resolved": "1.45 J/m²"}, "contact potential": {"bar": "missed, with an error in a change of 0.41 eV, against a bar of 0.30 and 0.82 for predicting no change", "least_change_taken_as_resolved": "0.45 eV"}}}, "warnings": ["Nothing tests how far the two crystals would react in time, or whether this interface could be grown. Other faces, endings or oxygen contents can give very different values."], "caution": "Some of these results are doubtful; see the notes after them.", "substrate": {"formula": "V3B4", "space_group": "Immm", "lattice_lengths_A": [2.967, 3.022, 13.148], "face": "(110)", "cells_in_the_ending": 1, "outer_planes_before_relaxing": "V₂B₂, VB₂ at 1.1 Å, V₂B₂ at 2.1 Å", "on_the_relaxed_bare_face": "each element's outermost atom lies at a depth of 0.0 Å for B and 0.1 Å for V", "bare_work_function_eV": 4.85}, "film": {"formula": "Sn", "space_group": "I4_1/amd", "lattice_lengths_A": [5.836, 5.836, 3.185], "face": "(100)", "cells_in_the_ending": 1, "outer_planes_before_relaxing": "Sn₂, Sn₂ at 2.9 Å", "note": "The lattice lengths are the unstrained crystal's, and the bare levels the strained film's.", "bare_work_function_eV": 4.06}, "fit": "3 cells of Sn(100) on 2 of V₃B₄(110), with [011] along [1-11], in 55.7 Å² and 94 atoms; the film is strained by +4.7% and −4.7% in the plane and +0.4% along its normal", "values": {"work_of_separation_J_per_m2": 2.45, "shortest_distance_across_A": 2.38, "contact_potential_eV": -0.79}, "standard_errors": {}, "definitions": {"work_of_separation_J_per_m2": "The energy to part the interface into two relaxed slabs, with the film still strained.", "shortest_distance_across_A": "The shortest distance between an atom of the substrate and one of the film.", "contact_potential_eV": "The film's work function less the substrate's, on the bare faces that join."}, "search": ["the learned potential PET-MAD, with D3's dispersion, relaxed 32 placings of 2 pairs of endings, and has a work of separation of 2.49 J/m² for this one", "V₃B₄ ends, before relaxing and in one cell of its face, in V₂B₂, VB₂ at 1.1 Å, V₂B₂ at 2.1 Å", "Sn ends, before relaxing and in one cell of its face, in Sn₂, Sn₂ at 2.9 Å"], "other_endings": ["in the same DFT with V₃B₄ ending in VB₂, V₂B₂ at 1.1 Å, VB₂ at 2.1 Å, which ranks 0.61 J/m² behind: contact potential −0.58 eV and work of separation 1.83 J/m², with a bare work function of 4.64 eV for V₃B₄ and Sn–B nearest across (its joined cell's furthest atom, of Sn, moved 1.84 Å; less sure, for a rearranged joined cell and a slab that may have changed form)"], "bonding": "shortest distance across 2.38 Å (Sn–B, the film's atom first); contacts within 1.17 times their covalent radii and 0.7 Å of both atoms' shortest: Sn–B 7.2 per nm² at 2.38–2.40 Å, Sn–V 25.1 per nm² at 2.84–3.04 Å", "structure": {"cell_A": [[-2.118, 6.574, 0.0], [-8.47, 0.0, 0.0], [0.0, 0.0, 33.6]], "symbols": "V B B V V B B V B B V V B B V B B V V B B V B B V V B B V B B V V B B V B B V V B B V B B V V B B V B B V V B B V B B V V B B V B B V V B B Sn Sn Sn Sn Sn Sn Sn Sn Sn Sn Sn Sn Sn Sn Sn Sn Sn Sn Sn Sn Sn Sn Sn Sn", "substrate_atoms": 70, "positions_from_the_learned_potential_A": [[-8.75, 6.57, 6.74], [-2.33, 5.75, 6.61], [-8.68, 0.83, 6.61], [-3.42, 2.45, 7.67], [-9.77, 4.13, 7.67], [-7.65, 4.75, 7.49], [-1.29, 1.82, 7.49], [-6.54, 6.57, 8.73], [-8.64, 5.7, 8.69], [-2.28, 0.87, 8.69], [-1.21, 2.47, 9.73], [-7.56, 4.1, 9.73], [-9.68, 4.78, 9.74], [-3.33, 1.8, 9.74], [-8.59, 6.57, 10.81], [-2.24, 5.71, 10.8], [-8.6, 0.86, 10.8], [-3.27, 2.47, 11.85], [-9.63, 4.1, 11.85], [-7.51, 4.77, 11.84], [-1.16, 1.8, 11.84], [-6.42, 6.57, 12.91], [-8.54, 5.71, 12.91], [-2.19, 0.86, 12.91], [-1.11, 2.48, 13.95], [-7.46, 4.09, 13.95], [-9.59, 4.78, 13.97], [-3.23, 1.79, 13.97], [-6.37, 0.0, 14.96], [-2.14, 5.72, 15.07], [-8.49, 0.85, 15.07], [-3.16, 2.45, 16.1], [-9.51, 4.12, 16.09], [-7.43, 4.76, 15.99], [-1.08, 1.81, 15.99], [-4.52, 6.57, 6.74], [-6.56, 5.75, 6.61], [-4.45, 0.83, 6.61], [-7.65, 2.45, 7.67], [-5.53, 4.13, 7.67], [-3.41, 4.75, 7.49], [-5.53, 1.82, 7.49], [-2.3, 6.57, 8.73], [-4.4, 5.7, 8.69], [-6.52, 0.87, 8.69], [-5.44, 2.47, 9.73], [-3.33, 4.1, 9.73], [-5.45, 4.78, 9.74], [-7.57, 1.8, 9.74], [-4.36, 6.57, 10.81], [-6.48, 5.71, 10.8], [-4.36, 0.86, 10.8], [-7.51, 2.47, 11.85], [-5.39, 4.1, 11.85], [-3.28, 4.77, 11.84], [-5.4, 1.8, 11.84], [-2.19, 6.57, 12.91], [-4.31, 5.71, 12.91], [-6.42, 0.86, 12.91], [-5.34, 2.48, 13.95], [-3.23, 4.09, 13.95], [-5.35, 4.78, 13.97], [-7.47, 1.79, 13.97], [-2.14, 0.0, 14.97], [-6.37, 5.72, 15.07], [-4.26, 0.86, 15.07], [-7.39, 2.45, 16.1], [-5.28, 4.12, 16.1], [-3.2, 4.76, 15.99], [-5.31, 1.81, 15.99], [-9.44, 6.39, 26.99], [-5.28, 6.32, 26.99], [-6.19, 5.37, 24.2], [-6.41, 0.77, 24.2], [-7.15, 0.02, 21.17], [-5.08, 6.54, 21.13], [-7.16, 4.39, 18.31], [-9.15, 6.57, 17.8], [-3.09, 4.2, 26.99], [-7.39, 4.13, 26.99], [-8.31, 3.18, 24.2], [-2.17, 5.15, 24.2], [-2.92, 4.39, 21.26], [-7.19, 4.36, 21.29], [-0.79, 2.14, 18.3], [-2.89, 4.41, 18.3], [-5.2, 2.01, 26.99], [-1.04, 1.94, 26.99], [-1.96, 0.98, 24.2], [-4.29, 2.96, 24.2], [-5.04, 2.19, 21.26], [-0.85, 2.15, 21.28], [-4.94, 6.55, 17.82], [-5.02, 2.16, 18.31]], "relaxed_positions_A": [[-8.75, 6.57, 6.74], [-2.33, 5.75, 6.61], [-8.68, 0.83, 6.61], [-3.42, 2.45, 7.67], [-9.77, 4.13, 7.67], [-7.65, 4.75, 7.49], [-1.29, 1.82, 7.49], [-6.54, 6.57, 8.73], [-8.64, 5.7, 8.69], [-2.28, 0.87, 8.69], [-1.21, 2.47, 9.73], [-7.56, 4.1, 9.73], [-9.68, 4.78, 9.74], [-3.33, 1.8, 9.74], [-8.59, 6.57, 10.81], [-2.24, 5.71, 10.8], [-8.6, 0.86, 10.8], [-3.28, 2.46, 11.85], [-9.63, 4.11, 11.85], [-7.52, 4.78, 11.85], [-1.17, 1.8, 11.85], [-6.44, 6.57, 12.92], [-8.55, 5.71, 12.92], [-2.2, 0.86, 12.92], [-1.12, 2.48, 13.96], [-7.47, 4.09, 13.96], [-9.6, 4.78, 13.98], [-3.25, 1.79, 13.98], [-6.4, 0.0, 14.98], [-2.15, 5.72, 15.1], [-8.51, 0.85, 15.1], [-3.18, 2.46, 16.1], [-9.53, 4.11, 16.1], [-7.45, 4.74, 16.02], [-1.1, 1.83, 16.0], [-4.52, 6.57, 6.74], [-6.56, 5.75, 6.61], [-4.45, 0.83, 6.61], [-7.65, 2.45, 7.67], [-5.53, 4.13, 7.67], [-3.41, 4.75, 7.49], [-5.53, 1.82, 7.49], [-2.3, 6.57, 8.73], [-4.4, 5.7, 8.69], [-6.52, 0.87, 8.69], [-5.44, 2.47, 9.73], [-3.33, 4.1, 9.73], [-5.45, 4.78, 9.74], [-7.57, 1.8, 9.74], [-4.36, 6.57, 10.81], [-6.48, 5.71, 10.8], [-4.36, 0.86, 10.8], [-7.52, 2.46, 11.85], [-5.4, 4.11, 11.85], [-3.28, 4.78, 11.85], [-5.4, 1.8, 11.85], [-2.2, 6.57, 12.92], [-4.32, 5.71, 12.92], [-6.44, 0.86, 12.92], [-5.36, 2.48, 13.96], [-3.24, 4.09, 13.96], [-5.37, 4.78, 13.98], [-7.49, 1.79, 13.98], [-2.16, 0.0, 14.98], [-6.39, 5.72, 15.1], [-4.27, 0.85, 15.1], [-7.42, 2.46, 16.09], [-5.3, 4.11, 16.1], [-3.22, 4.74, 16.02], [-5.34, 1.83, 16.01], [-9.34, 6.49, 27.03], [-5.17, 6.43, 27.02], [-6.09, 5.47, 24.23], [-6.3, 0.87, 24.23], [-7.14, 0.02, 21.04], [-5.08, 6.54, 21.02], [-7.07, 4.37, 18.35], [-9.06, 6.58, 17.81], [-2.98, 4.3, 27.03], [-7.29, 4.24, 27.02], [-8.21, 3.28, 24.23], [-2.07, 5.26, 24.23], [-2.9, 4.43, 21.33], [-7.18, 4.39, 21.37], [-0.71, 2.13, 18.34], [-2.8, 4.39, 18.34], [-5.1, 2.11, 27.03], [-0.94, 2.05, 27.02], [-1.86, 1.09, 24.23], [-4.18, 3.07, 24.23], [-5.04, 2.17, 21.34], [-0.85, 2.12, 21.36], [-4.86, 6.55, 17.8], [-4.91, 2.16, 18.35]], "largest_force_eV_per_A": 0.037}, "notes_on_the_results": {"warnings": ["The joined cell has rearranged, moving an atom of Sn in Sn by 1.7 Å, and another search could end elsewhere.", "In the joined cell, through much of the slab of Sn, some distances between neighbours have changed by about 0.4 Å beyond any strain, so it may no longer have the structure that is named."]}, "run_times": ["structure search with the learned potential PET-MAD and D3 (94 atoms): 221 s on 16 vCPUs (AMD EPYC).", "r²SCAN+rVV10 relaxation of a slab in our DFT code, 5 runs (24 to 94 atoms): 43 to 146 s each on 16 vCPUs (AMD EPYC).", "r²SCAN+rVV10 single point of a slab in our DFT code, 5 runs (24 to 94 atoms): 36 to 171 s each on 16 vCPUs (AMD EPYC)."]}